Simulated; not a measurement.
{"material": "amorphous Hf₉₂Sr₈ oxide", "family": "amorphous high-κ oxides", "design": {"base": "Hf", "second": "Sr", "second_percent": 8, "third": null, "third_percent": 0, "fourth": null, "fourth_percent": 0, "nitrogen": 0}, "nominal_atomic_percent": {"Hf": 31.51, "O": 65.75, "Sr": 2.74}, "method": "One cell of this glass, which learned potentials quenched from the melt and DFT then relaxed. One cell's values scatter about the glass's. Springs kept the hot anions from pairing. So fast a quench leaves more disorder than a real glass has, and the composition may really crystallise or unmix. VASP then calculated the cells in r²SCAN+rVV10 at one k-point, without spin. A cell counts as relaxed if no force is over 0.15 eV/Å. A learned potential proposes how the ions follow a strain or a field, and directions in which it slides are pinned. That can leave one cell's modulus a fifth too high. The moduli are Voigt's averages, an upper bound. Neighbours are counted within 1.32 times the cation's usual distance to its three nearest anions, and their means are over the cations. The mean bond length averages each kind of bond's median. The formation energy is from the elements' crystals and molecules, whose runs had their own cutoff and k-meshes, with no correction. The electrons' responses are plain r²SCAN's. The spectrum is of independent electrons on a finer mesh, with the empty bands raised by HSE06's shift. Tauc's line is fitted where α is 30,000 to 200,000 per cm, and no gap is given where it ends well below the cells' lowest transitions. The index is at 633 nm, from ε∞ in a finite field, with that spectrum's dispersion.", "check_against_measurements": {"summary": "Against measurements on dense films and bulk glasses of oxides and oxynitrides, this method's mean error, and its root-mean-square error in a change, were: density 1% low and 5% (45 cases); Young's modulus 18% low and 21% (29 cases); index 1% high and 3% (34 cases); dielectric constant κ 3% low and 37% (76 cases); Tauc gap 13% low and 23% (31 cases, and 1 with no value). Over amorphous materials of all sorts, they were 1% high and 2% for 50 bond lengths, and 1% high and 13% for 53 coordination numbers. No formation energy or thermal conductivity was compared.", "properties": {"density": {"bar": "met", "least_change_taken_as_resolved": "12%"}, "Young's modulus": {"bar": "missed, with an error in a change of 21% (23% among films), against a bar of 11% and 64% for predicting no change", "least_change_taken_as_resolved": "26%"}, "refractive index": {"bar": "missed, with an error in a change of 4.1% among films, against a bar of 3.5% and 19% for predicting no change", "least_change_taken_as_resolved": "7%"}, "dielectric constant κ": {"bar": "missed, with an error in a change of 37% (45% among films), against a bar of 15% and 90% for predicting no change", "least_change_taken_as_resolved": "57%"}, "Tauc gap": {"bar": "missed, with an error in a change of 23%, against a bar of 9% and 39% for predicting no change", "least_change_taken_as_resolved": "26%"}, "mean bond length": {"bar": "missed, with an error in a change of 2.7% among films, against a bar of 2% and 22% for predicting no change", "least_change_taken_as_resolved": "4%"}, "mean coordination number": {"bar": "missed, with an error in a change of 13% (15% among films), against a bar of 10% and 69% for predicting no change", "least_change_taken_as_resolved": "17%"}}}, "atoms_in_the_cell": {"Hf": 31, "O": 65, "Sr": 3}, "density_g_per_cm3": 9.106, "youngs_modulus_gpa": 154.574, "mean_coordination": 6.471, "mean_bond_length_angstrom": 2.161, "formation_energy_ev_per_atom": -3.722, "bulk_modulus_gpa": 141.108, "shear_modulus_gpa": 58.665, "failures": [], "structure_from_the_learned_potential": {"cubic_cell_side_angstrom": 10.788, "positions_angstrom": {"Hf": [[9.796, 10.768, 9.848], [3.369, 10.486, 4.51], [3.797, 3.621, 6.502], [7.937, 7.733, 4.946], [9.241, 4.987, 9.721], [7.15, 8.13, 9.948], [4.14, 9.055, 9.665], [1.41, 3.896, 0.869], [0.201, 9.362, 4.969], [0.14, 2.563, 8.377], [6.978, 7.063, 2.072], [4.618, 6.83, 4.419], [1.219, 5.06, 3.965], [8.616, 1.156, 5.404], [8.49, 10.349, 2.568], [1.625, 9.886, 7.825], [9.404, 4.398, 5.93], [1.839, 6.566, 6.864], [1.071, 1.942, 5.36], [5.348, 10.004, 1.933], [6.512, 3.72, 0.726], [4.345, 6.088, 0.242], [10.131, 7.149, 1.928], [3.539, 2.674, 3.079], [6.403, 9.842, 6.754], [7.035, 2.356, 8.565], [9.604, 8.196, 7.799], [1.25, 7.328, 10.102], [2.486, 7.949, 2.344], [6.284, 3.94, 4.222], [9.438, 3.24, 2.405]], "O": [[10.087, 2.209, 6.481], [4.046, 6.564, 2.299], [8.511, 1.453, 3.316], [2.739, 6.336, 4.927], [7.344, 4.23, 9.086], [2.377, 3.517, 4.881], [5.195, 7.116, 9.421], [9.825, 8.929, 3.264], [7.604, 3.979, 2.667], [2.136, 1.295, 3.721], [1.761, 9.499, 3.544], [2.726, 2.363, 1.077], [6.474, 5.78, 0.629], [10.733, 4.93, 2.187], [0.118, 2.389, 1.417], [7.897, 10.055, 5.089], [10.362, 6.352, 0.035], [4.059, 10.397, 0.443], [6.33, 2.013, 10.328], [6.227, 5.976, 3.618], [7.788, 3.096, 5.398], [8.495, 9.44, 9.193], [1.702, 8.506, 6.199], [5.301, 3.394, 2.402], [5.067, 5.053, 5.581], [2.288, 5.597, 10.733], [6.933, 8.811, 3.134], [0.283, 6.735, 8.235], [1.868, 2.659, 7.237], [0.985, 6.944, 3.208], [4.436, 0.635, 3.056], [4.683, 4.188, 10.644], [4.132, 8.794, 3.446], [6.988, 0.04, 1.386], [5.844, 7.874, 5.595], [7.713, 8.24, 7.029], [2.504, 4.388, 2.557], [2.574, 8.04, 8.55], [9.737, 10.701, 1.002], [1.929, 0.206, 6.026], [7.304, 0.874, 7.054], [9.836, 7.832, 5.725], [10.446, 0.502, 4.63], [9.643, 4.241, 7.869], [3.092, 7.931, 0.302], [8.399, 7.949, 0.872], [5.764, 8.313, 0.743], [4.769, 2.673, 4.828], [0.844, 8.375, 1.103], [4.714, 10.347, 5.932], [8.641, 6.646, 3.203], [3.199, 5.274, 7.478], [8.307, 6.75, 9.053], [9.066, 1.706, 9.071], [0.355, 3.854, 9.861], [0.429, 5.42, 5.849], [3.302, 10.549, 8.639], [5.931, 9.491, 8.76], [10.386, 9.955, 7.023], [0.795, 0.809, 9.186], [5.158, 2.84, 7.766], [10.483, 3.497, 4.276], [0.268, 9.086, 9.32], [8.032, 5.787, 5.754], [8.666, 3.846, 0.492]], "Sr": [[1.354, 0.342, 1.561], [3.917, 1.852, 9.829], [6.231, 5.912, 7.57]]}}, "structure_relaxed_by_dft": {"cubic_cell_side_angstrom": 10.762, "positions_angstrom": {"Hf": [[9.773, 10.737, 9.825], [3.362, 10.467, 4.503], [3.776, 3.601, 6.478], [7.893, 7.688, 4.939], [9.236, 4.97, 9.695], [7.127, 8.109, 9.915], [4.128, 9.038, 9.643], [1.405, 3.899, 0.873], [0.19, 9.334, 4.952], [0.138, 2.55, 8.35], [6.961, 7.056, 2.066], [4.606, 6.816, 4.421], [1.211, 5.05, 3.954], [8.593, 1.133, 5.397], [8.467, 10.317, 2.556], [1.619, 9.868, 7.803], [9.38, 4.372, 5.91], [1.828, 6.55, 6.847], [1.064, 1.936, 5.33], [5.331, 9.978, 1.938], [6.51, 3.717, 0.702], [4.343, 6.085, 0.246], [10.104, 7.147, 1.922], [3.54, 2.678, 3.063], [6.386, 9.801, 6.739], [7.025, 2.341, 8.542], [9.57, 8.159, 7.786], [1.246, 7.311, 10.08], [2.478, 7.926, 2.352], [6.282, 3.945, 4.21], [9.416, 3.217, 2.393]], "O": [[10.064, 2.197, 6.462], [4.065, 6.556, 2.308], [8.481, 1.449, 3.31], [2.716, 6.341, 4.907], [7.322, 4.212, 9.108], [2.371, 3.514, 4.861], [5.181, 7.105, 9.386], [9.798, 8.905, 3.251], [7.599, 4.002, 2.657], [2.132, 1.297, 3.701], [1.76, 9.477, 3.535], [2.735, 2.371, 1.079], [6.466, 5.78, 0.616], [10.707, 4.915, 2.183], [0.127, 2.378, 1.402], [7.884, 10.005, 5.087], [10.34, 6.334, 0.038], [4.025, 10.374, 0.456], [6.311, 1.994, 10.301], [6.254, 6.005, 3.651], [7.764, 3.075, 5.388], [8.468, 9.423, 9.164], [1.687, 8.483, 6.185], [5.303, 3.406, 2.394], [5.031, 5.045, 5.547], [2.284, 5.589, 10.714], [6.911, 8.803, 3.124], [0.273, 6.7, 8.223], [1.875, 2.653, 7.217], [0.971, 6.936, 3.207], [4.437, 0.648, 3.052], [4.678, 4.186, 10.61], [4.133, 8.783, 3.448], [6.971, 0.034, 1.364], [5.819, 7.885, 5.591], [7.677, 8.189, 7.033], [2.506, 4.399, 2.55], [2.562, 8.02, 8.526], [9.728, 10.669, 1.004], [1.916, 0.204, 6.005], [7.285, 0.862, 7.04], [9.793, 7.807, 5.717], [10.421, 0.495, 4.601], [9.594, 4.208, 7.847], [3.092, 7.906, 0.304], [8.383, 7.949, 0.872], [5.742, 8.289, 0.737], [4.763, 2.672, 4.82], [0.852, 8.36, 1.102], [4.688, 10.324, 5.94], [8.63, 6.63, 3.193], [3.206, 5.275, 7.451], [8.298, 6.728, 9.039], [9.049, 1.702, 9.048], [0.364, 3.853, 9.825], [0.423, 5.391, 5.844], [3.29, 10.531, 8.617], [5.915, 9.486, 8.746], [10.352, 9.936, 6.999], [0.798, 0.799, 9.16], [5.162, 2.861, 7.743], [10.46, 3.478, 4.259], [0.257, 9.057, 9.291], [7.991, 5.744, 5.747], [8.661, 3.826, 0.491]], "Sr": [[1.376, 0.333, 1.533], [3.895, 1.858, 9.793], [6.197, 5.849, 7.573]]}}, "run_times": ["melt and quench on the learned potential PET-MAD-S 1.6 (with VASP's single points, to correct its pressure), 6 runs (99 to 102 atoms): 3,470 to 11,429 s each on 4 vCPUs (AMD EPYC, Intel Xeon).", "r²SCAN+rVV10 relaxation in VASP, 6 runs (99 to 102 atoms): 352 to 3,024 s each on 16 vCPUs (AMD EPYC, Intel Xeon).", "r²SCAN response to a field in VASP, 4 runs (99 to 102 atoms): 744 to 2,336 s each on 16 vCPUs (AMD EPYC, Intel Xeon).", "r²SCAN+rVV10 force constants in VASP, 4 runs (99 to 102 atoms): 792 to 1,250 s each on 16 vCPUs (AMD EPYC).", "r²SCAN+rVV10 elastic constants in VASP, 6 runs (99 to 102 atoms): 1,091 to 1,720 s each on 16 vCPUs (AMD EPYC, Intel Xeon).", "HSE06 levels in VASP, 4 runs (99 to 102 atoms): 174 to 356 s each on 16 vCPUs (AMD EPYC).", "r²SCAN optical spectrum in VASP, 4 runs (99 to 102 atoms): 684 to 1,121 s each on 16 vCPUs (AMD EPYC, Intel Xeon)."]}